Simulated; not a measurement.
{"formula": "CaU(PO4)2", "space_group": "Pnma", "property": "band gap", "method": {"name": "HSE06, without phonons or spin–orbit coupling", "program": "dft", "known_error": "We have no test on such magnets, and in our tests on four magnetic dioxides of actinides HSE06 missed the measured gap by 0.3 eV on average."}, "notes": ["The least direct gap is taken within one spin.", "Spin–orbit coupling, which is left out, splits a partly filled f shell, and may change this gap markedly.", "Coordinates of k are in the reciprocal axes of the conventional cell.", "The remaining notes are on the crystal's structure and ground state.", "The ground state's moments on uranium are the spins alone, without the orbital moments that spin–orbit coupling brings. The real moments on uranium, and their order, may be quite different, or they may vanish.", "r²SCAN+U can choose the wrong magnetic order, or give one to a crystal that really has none."], "caution": "The crystal's structure or ground state is in some doubt; see the notes after the results.", "values": {"band_gap_eV": 3.24, "gap_type": "indirect, but nearly direct", "valence_top_at": "zone-boundary point k = (0, 0.5, 0.5)", "conduction_bottom_at": "Γ", "least_direct_gap_eV": 3.27, "least_direct_gap_at": "Γ", "band_gap_with_spin_orbit_eV": null, "sizes_of_the_largest_moments_within_atomic_spheres_μB": {"U": 1.72}}, "structure": {"cell": {"a": 13.954, "b": 6.97, "c": 6.156}, "sites": [["Ca", "4c", 0.1193, 0.25, 0.1063], ["U", "4c", 0.3727, 0.25, 0.8713], ["P", "4c", 0.1287, 0.25, 0.6015], ["P", "4c", 0.3714, 0.25, 0.3711], ["O", "4c", 0.034, 0.25, 0.7302], ["O", "4c", 0.2099, 0.25, 0.7699], ["O", "4c", 0.2876, 0.25, 0.208], ["O", "4c", 0.4611, 0.25, 0.2254], ["O", "8d", 0.1329, 0.0733, 0.4512], ["O", "8d", 0.1295, 0.5775, 0.0285]], "relaxed_in": "r²SCAN+U (U = 1 eV on uranium)", "starting_structure": "a measured one from the Crystallography Open Database"}, "ground_state": {"method": "r²SCAN+U", "program": "dft", "energy_above_hull_meV_per_atom": 0, "band_gap_eV": 1.71, "band_gap_with_spin_orbit_eV": 1.57, "magnetic_order": "ferromagnetic", "kind_of_order_is_decided_in_this_method": false}, "notes_on_the_results": {"notes": ["Both edges belong to the majority spin.", "HSE06 with spin–orbit coupling isn't set up here for magnets. The change that the coupling makes in r²SCAN+U would leave a gap of 3.11 eV, but what it does to this partly filled shell there needn't hold in HSE06.", "The remaining notes are on the crystal's structure and ground state.", "Learned potentials relaxed some other structures of this formula and put them higher, and DFT didn't calculate them, so one may still be lower.", "The magnetic order is undecided, since the lowest states are too close to rank with confidence.", "The ground state's band edges weren't searched for again with spin–orbit coupling, so its gap with that may be too wide."]}, "run_times": {"this_property": ["HSE06 single point with band energies, 2 runs (48 atoms, 18 k-points, bands at 6 k-points, spin-polarised): 12 to 13 min each on 32 vCPUs.", "PBEsol+U single point, 2 runs (48 atoms, 8 k-points, spin-polarised): 42 to 86 s each on 4 vCPUs (AMD EPYC).", "PBEsol+U search for the lowest filling of the orbitals (48 atoms, 8 k-points, spin-polarised, light settings): 5.1 min on 4 vCPUs (AMD EPYC).", "Together these used 14 vCPU-hours."]}}